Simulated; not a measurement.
{"formula": "Mn3TeO8", "space_group": "Cmc2_1", "property": "band gap and magnetic moments under pressure", "method": {"name": "r²SCAN+U (U = 1.7 eV on Mn), from cells of slightly less and more volume with the shape and atoms relaxed, at 0 K", "program": "dft", "known_error": "In our tests of r²SCAN on nine mostly stiff crystals without moments, the gap's dE/d ln V was on average 1.0 eV from the measured one and its dE/dP 7 meV per GPa, though a soft crystal's error per GPa can be many times that, and those tests say nothing of a magnet's slopes."}, "notes": ["The slopes leave out spin–orbit coupling, which can change them.", "The remaining notes are on the crystal's structure and ground state.", "In our tests on oxides, the gap in r²SCAN with a U missed measured ones by 0.5 eV on average, and was about as often too wide as too narrow.", "r²SCAN+U can choose the wrong magnetic order, or give one to a crystal that really has none.", "With a U, an order of the d orbitals can distort a crystal far more than it really does."], "caution": "Some of these results are doubtful; see the notes after them.", "values": {"gap_slope_with_pressure_meV_per_GPa": -1.2, "gap_slope_with_log_volume_eV": 0.14, "least_direct_gap_slope_with_log_volume_eV": 0.14, "log_moment_slope_with_log_volume": 0.28, "hydrostatic_bulk_modulus_GPa": 121}, "structure": {"cell": {"a": 5.747, "b": 10.486, "c": 9.171}, "sites": [["Mn", "4a", 0, 0.1738, 0], ["Mn", "8b", 0.2478, 0.4219, 0.0044], ["Te", "4a", 0, 0.3168, 0.7262], ["O", "4a", 0, 0.0084, 0.9158], ["O", "4a", 0, 0.1616, 0.6133], ["O", "4a", 0, 0.3336, 0.0969], ["O", "4a", 0, 0.4654, 0.8603], ["O", "8b", 0.2161, 0.2423, 0.8668], ["O", "8b", 0.2441, 0.3952, 0.6174]], "relaxed_in": "r²SCAN+U (U = 1.7 eV on Mn)", "starting_structure": "a calculated one from the Alexandria database"}, "ground_state": {"method": "r²SCAN+U", "program": "dft", "energy_above_hull_meV_per_atom": 67, "band_gap_eV": 1.41, "band_gap_with_spin_orbit_eV": 1.4, "magnetic_order": "antiferromagnetic"}, "notes_on_the_results": {"notes": ["With 2% less and more volume (steps of 0.02 in ln V), and the shape and atoms relaxed, in the same magnetic order, the pressure changes by +2.53 and −2.31 GPa, which is a bulk modulus of 121 GPa. Each 1% of volume changes a by 0.28%, b by 0.39% and c by 0.34%.", "The r²SCAN+U gap changes by −3 meV when squeezed and by +2 meV when stretched, so dE/d ln V is 0.14 eV and dE/dP is −1.2 meV per GPa.", "The gap stays direct, so the least direct gap has nearly the same slope.", "The integral of the spin density's size, which is 0.97 μB per atom, changes by −0.54% when squeezed and by +0.56% when stretched, so d ln m/d ln V is 0.28.", "A slope of under 1 eV in the volume is within the method's error, so even its sign is unsure.", "The remaining notes are on the crystal's structure and ground state.", "The crystal's relaxation began in space group P6_3mc with 24 atoms in the primitive cell, and didn't keep that symmetry.", "Another structure of this formula, one from OQMD in space group P1, lies 38 meV per atom below the crystal."]}, "run_times": {"this_property": ["r²SCAN+U relaxation in a fixed cell, 7 runs (48 atoms, 72 k-points, spin-polarised): from 70 s (2 steps) to 4.7 min (6 steps) on 16 vCPUs, summing to 22 min.", "r²SCAN+U single point with band energies, 3 runs (48 atoms, 72 k-points, bands at 29 k-points, spin-polarised): 47 s to 1.9 min each on 16 vCPUs, summing to 4.5 min.", "Together these used 7.1 vCPU-hours."]}}